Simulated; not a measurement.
{"material": "amorphous SiO₂/largely crystalline HfO₂ with an oxide layer of 50% Mo and 50% Ti", "family": "dipole layers between amorphous silica and largely crystalline hafnia", "design": {"dopant": "Mo", "codopant": "Ti", "share": 50}, "added_cations_1e14_per_cm2": {"Mo": 3.63, "Ti": 3.63}, "method": "Learned potentials made this structure. NEP89 quenched the two films, and PET-MAD relaxed them, and then, with every mass set to 25 u, melted the middle of the stack at 5000 K, held it at 3200 K for 4.5 ps, cooled it to 1400 K in 9 ps and then to 100 K, and relaxed it. r²SCAN at 500 eV (PAW, Γ point, dipole correction) then relaxed it for up to 12 steps, towards 0.12 eV/Å. Atoms tagged 0 stayed where the potentials put them, and those tagged 2 moved as one body. The undoped stacks' and crystalline oxides' values were calculated beforehand in the DFT code, with the same PAW files. A threshold shift is the vacuum step of a blank, which is the same stack with a layer of HfO₂, less this stack's.", "check_against_measurements": "This method missed its check: for six elements, differences between mean shifts were 0.32 V off, where 0.25 was allowed and predicting no change gives 0.44. That supports a large change's direction, and not its size. The other quantities are unchecked. No measured shift was compared for Mo. Measured with Ti alone, in other stacks: about +0.25 V for 1 nm of its oxide (Maeng et al., Applied Physics Letters 96, 082905, 2010).", "limits": "There is no silicon channel, gate metal or fixed charge, and the layer was put at the interface by hand. The potentials have no explicit long-range electrostatics. PET-MAD's energies favour large dipoles more than r²SCAN's do, so it probably exaggerates differences between layers. The slab's free faces can set its gap. The melt's height is fixed by an assumed volume for each oxide, which the added thickness mostly repeats.", "note": "This is one small glass. Its step scatters from glass to glass by 0.6 to 1.2 V, depending on the layer, so only the mean of many is a prediction. A state's shares are as the DFT code divides it among the atoms, and another division would give other shares.", "zero_of_the_shifts": "The blank only adds HfO₂ to HfO₂, which should shift nothing, yet its vacuum step lies 0.26 ± 0.05 V from that of the stack with no layer, for an unknown cause. So the zero of these shifts is unsure by about that much, and those from the blank were mostly more negative than the measured ones.", "threshold_shift_of_all_cells_V": {"mean": -0.268, "standard_error": 0.067, "cells": 127, "mean_from_the_stack_with_no_layer": -0.002}, "r2SCAN": {"vacuum_step_hafnia_less_silica_eV": -1.079, "slab_gap_eV": 2.875, "highest_filled_state_shares": {"O": 0.95, "Si": 0.0, "Hf": 0.05, "Ti": 0.0, "Mo": 0.0}, "lowest_empty_state_shares": {"O": 0.38, "Si": 0.01, "Hf": 0.02, "Ti": 0.02, "Mo": 0.57}, "threshold_shift_V": -1.307, "largest_force_left_eV_per_angstrom": 0.096, "dopants": {"Mo": {"effective_coordination_number": 3.92, "oxygen_bond_angstrom": 1.781, "share_of_its_oxygens_on_Si": 0.35, "share_of_its_oxygens_on_Hf": 0.29}, "Ti": {"effective_coordination_number": 4.41, "oxygen_bond_angstrom": 1.865, "share_of_its_oxygens_on_Si": 0.47, "share_of_its_oxygens_on_Hf": 0.33}}, "Si_O_Si_bridges": 41, "oxygens_on_one_Si": 14, "O_O_bonds": 0}, "structure_from_the_learned_potentials": {"cell_angstrom": [10.5, 10.5, 30.0], "elements": "O Si Si Si O O O Si O O O Si Si O Si O Si Si Si O Si O O Si O O O Si Si O O O O O Si O O Si O O Si O O O O Si O O Si O O O O Si O Si O O O Si Si O O Si O O O O O O O O Hf O O Hf O O O O Hf O O Hf Hf O Hf O O O Hf O Hf O O O O O Hf O Hf O O O Hf O O Hf O O Hf Hf O O Hf O O O O Hf Hf O O O O Hf O Hf O O Hf O O O Hf O O O Hf O Hf O O Hf Ti O O O O O O O Ti Mo O O O Mo O Mo O Ti O Mo O O O O O Ti O O", "tags": "1110001111100100011011100101100111000101100000110010101100000111001000012121221112122112221111122121211122121111212222112211112222121122222211211111111111111111111111111111", "positions_angstrom": [[4.211, 6.014, 14.839], [5.102, 7.29, 14.37], [6.656, 7.005, 9.148], [1.159, 3.825, 5.995], [6.919, 7.622, 6.01], [6.469, 1.469, 6.232], [10.357, 4.047, 9.897], [10.236, 2.685, 10.794], [1.155, 10.273, 10.805], [7.875, 0.463, 11.102], [4.185, 9.202, 11.153], [8.874, 3.632, 6.32], [10.361, 4.846, 8.495], [5.987, 2.906, 16.006], [3.841, 4.795, 5.798], [1.033, 4.197, 7.581], [7.846, 0.888, 6.909], [7.102, 1.162, 9.867], [4.174, 10.436, 10.079], [4.77, 3.497, 5.399], [6.206, 4.197, 10.209], [9.92, 1.378, 9.838], [1.849, 8.665, 14.093], [8.081, 8.376, 6.894], [1.217, 0.791, 8.231], [9.112, 3.022, 11.922], [1.856, 8.238, 7.412], [5.438, 1.363, 15.922], [0.362, 0.075, 9.413], [8.982, 2.022, 6.613], [10.392, 9.069, 8.864], [6.426, 7.256, 15.286], [6.206, 7.771, 10.477], [4.903, 5.829, 17.408], [2.26, 1.358, 7.129], [3.602, 4.779, 7.398], [3.718, 9.927, 8.622], [7.331, 0.286, 12.613], [2.317, 4.683, 5.206], [7.046, 2.783, 10.036], [3.753, 5.526, 16.309], [7.567, 8.204, 8.454], [1.594, 2.268, 5.98], [10.159, 4.002, 5.368], [4.715, 6.122, 5.477], [6.066, 3.047, 6.283], [5.212, 7.21, 12.763], [5.624, 0.563, 9.883], [0.318, 7.854, 7.888], [0.245, 6.421, 8.661], [3.298, 1.139, 10.697], [8.157, 9.908, 6.353], [3.295, 3.952, 16.387], [4.162, 3.597, 8.34], [8.557, 10.476, 13.642], [5.487, 8.43, 11.743], [7.372, 3.883, 5.758], [3.384, 2.216, 7.941], [7.768, 0.681, 8.495], [3.17, 9.232, 7.246], [5.41, 7.195, 6.487], [4.586, 4.066, 9.842], [7.049, 5.477, 9.61], [1.981, 0.941, 11.625], [5.585, 6.609, 8.002], [2.811, 0.039, 6.352], [1.116, 2.316, 11.575], [9.612, 7.793, 6.767], [8.996, 4.578, 7.643], [4.389, 8.449, 6.555], [5.712, 3.369, 7.854], [7.681, 4.337, 14.209], [4.098, 0.023, 24.365], [9.69, 3.324, 19.051], [5.571, 0.024, 22.98], [10.02, 8.523, 18.404], [2.806, 8.781, 24.737], [8.091, 7.023, 22.786], [2.395, 6.411, 16.568], [6.942, 8.828, 21.204], [3.025, 0.176, 20.766], [8.094, 3.524, 22.787], [9.8, 6.408, 17.665], [4.099, 3.524, 24.368], [6.683, 5.277, 23.272], [3.484, 7.988, 19.006], [8.304, 3.408, 20.597], [5.566, 7.025, 22.978], [10.5, 1.774, 24.788], [10.499, 8.775, 24.791], [8.358, 10.407, 20.63], [6.743, 5.153, 21.116], [5.585, 1.691, 19.523], [9.44, 1.661, 20.843], [1.514, 5.251, 21.026], [2.845, 0.025, 22.78], [5.246, 8.773, 24.793], [10.006, 10.404, 19.15], [9.351, 3.524, 24.368], [10.451, 6.272, 14.757], [1.432, 5.278, 23.266], [8.055, 8.281, 17.557], [0.331, 0.553, 14.894], [6.902, 3.373, 19.146], [1.436, 1.776, 23.265], [0.315, 7.027, 22.975], [9.188, 5.394, 20.439], [6.686, 1.774, 23.273], [1.636, 1.784, 21.073], [1.692, 3.549, 19.109], [3.799, 9.63, 18.014], [7.782, 7.018, 20.703], [5.571, 3.525, 22.981], [4.179, 1.898, 21.014], [1.435, 8.776, 23.264], [0.32, 0.026, 22.975], [10.497, 5.276, 24.791], [5.244, 5.275, 24.794], [9.179, 8.372, 20.229], [3.027, 3.602, 20.596], [9.348, 7.025, 24.368], [8.097, 0.018, 22.788], [1.956, 8.89, 21.192], [7.459, 5.294, 16.915], [0.954, 1.809, 17.203], [0.479, 1.694, 19.345], [2.843, 3.526, 22.784], [9.353, 0.022, 24.367], [8.057, 5.277, 24.742], [8.06, 1.776, 24.743], [0.259, 5.102, 19.225], [2.803, 5.28, 24.737], [9.026, 10.241, 16.711], [4.702, 10.285, 19.75], [6.684, 8.775, 23.271], [2.839, 7.034, 22.782], [0.318, 3.527, 22.976], [2.807, 1.777, 24.737], [4.096, 7.026, 24.366], [5.247, 1.774, 24.794], [2.558, 7.1, 20.496], [6.932, 1.676, 21.113], [8.057, 8.774, 24.744], [5.595, 4.998, 19.279], [6.712, 7.008, 17.114], [0.489, 8.382, 16.559], [0.579, 4.607, 16.947], [1.187, 3.08, 14.715], [6.343, 9.521, 12.587], [7.267, 0.295, 18.932], [2.445, 0.522, 13.107], [6.625, 6.761, 19.067], [7.038, 9.938, 17.32], [2.932, 9.874, 14.556], [2.638, 9.932, 16.321], [6.816, 0.439, 15.735], [6.294, 4.399, 11.816], [9.199, 0.706, 15.241], [4.426, 8.782, 14.586], [0.548, 6.621, 16.284], [8.886, 2.432, 15.746], [7.543, 3.81, 15.903], [4.261, 1.014, 14.939], [1.559, 3.224, 16.34], [0.944, 7.132, 19.253], [5.107, 0.897, 17.496], [2.222, 0.273, 18.945], [4.0, 5.47, 20.425], [6.747, 1.742, 13.059], [7.498, 3.382, 12.684], [4.405, 3.338, 19.05], [5.603, 8.769, 17.311]]}, "structure_after_r2SCAN": {"cell_angstrom": [10.5, 10.5, 30.0], "elements": "O Si Si Si O O O Si O O O Si Si O Si O Si Si Si O Si O O Si O O O Si Si O O O O O Si O O Si O O Si O O O O Si O O Si O O O O Si O Si O O O Si Si O O Si O O O O O O O O Hf O O Hf O O O O Hf O O Hf Hf O Hf O O O Hf O Hf O O O O O Hf O Hf O O O Hf O O Hf O O Hf Hf O O Hf O O O O Hf Hf O O O O Hf O Hf O O Hf O O O Hf O O O Hf O Hf O O Hf Ti O O O O O O O Ti Mo O O O Mo O Mo O Ti O Mo O O O O O Ti O O", "tags": "1110001111100100011011100101100111000101100000110010101100000111001000012121221112122112221111122121211122121111212222112211112222121122222211211111111111111111111111111111", "positions_angstrom": [[3.985, 5.96, 14.882], [4.875, 7.244, 14.404], [6.661, 6.991, 9.153], [1.159, 3.825, 5.995], [6.919, 7.622, 6.01], [6.469, 1.469, 6.232], [10.336, 4.044, 9.897], [10.211, 2.682, 10.795], [1.131, 10.264, 10.791], [7.852, 0.414, 11.128], [4.181, 9.135, 11.124], [8.874, 3.632, 6.32], [10.361, 4.846, 8.495], [5.735, 2.872, 16.038], [3.841, 4.795, 5.798], [1.033, 4.197, 7.581], [7.846, 0.888, 6.909], [7.096, 1.13, 9.88], [4.167, 10.402, 10.095], [4.77, 3.497, 5.399], [6.206, 4.183, 10.195], [9.896, 1.375, 9.836], [1.542, 8.67, 14.211], [8.081, 8.376, 6.894], [1.217, 0.791, 8.231], [9.087, 2.989, 11.933], [1.856, 8.238, 7.412], [5.164, 1.331, 16.031], [0.347, 0.079, 9.404], [8.982, 2.022, 6.613], [10.392, 9.069, 8.864], [6.16, 7.25, 15.375], [6.224, 7.705, 10.518], [4.64, 5.779, 17.467], [2.26, 1.358, 7.129], [3.602, 4.779, 7.398], [3.718, 9.927, 8.622], [7.257, 0.25, 12.632], [2.317, 4.683, 5.206], [7.036, 2.756, 10.058], [3.491, 5.486, 16.356], [7.567, 8.204, 8.454], [1.594, 2.268, 5.98], [10.159, 4.002, 5.368], [4.715, 6.122, 5.477], [6.066, 3.047, 6.283], [5.11, 7.166, 12.804], [5.609, 0.551, 9.889], [0.318, 7.854, 7.888], [0.245, 6.421, 8.661], [3.298, 1.082, 10.768], [8.157, 9.908, 6.353], [3.012, 3.924, 16.491], [4.162, 3.597, 8.34], [8.405, 10.474, 13.76], [5.455, 8.36, 11.767], [7.372, 3.883, 5.758], [3.384, 2.216, 7.941], [7.768, 0.681, 8.495], [3.17, 9.232, 7.246], [5.41, 7.195, 6.487], [4.583, 4.056, 9.842], [7.059, 5.449, 9.578], [1.938, 0.916, 11.641], [5.585, 6.609, 8.002], [2.811, 0.039, 6.352], [1.106, 2.312, 11.549], [9.612, 7.793, 6.767], [8.996, 4.578, 7.643], [4.389, 8.449, 6.555], [5.712, 3.369, 7.854], [7.527, 4.247, 14.21], [3.623, -0.019, 24.5], [9.278, 3.284, 19.188], [5.095, -0.018, 23.115], [9.65, 8.5, 18.542], [2.33, 8.739, 24.872], [7.615, 6.98, 22.921], [2.142, 6.37, 16.617], [6.512, 8.775, 21.325], [2.61, 0.134, 20.899], [7.618, 3.481, 22.922], [9.454, 6.383, 17.803], [3.623, 3.482, 24.503], [6.207, 5.234, 23.407], [3.118, 7.941, 19.174], [7.875, 3.368, 20.735], [5.09, 6.983, 23.113], [10.024, 1.731, 24.923], [10.023, 8.733, 24.926], [7.944, 10.354, 20.771], [6.28, 5.142, 21.25], [5.172, 1.67, 19.65], [9.003, 1.63, 20.98], [1.077, 5.202, 21.171], [2.37, -0.017, 22.915], [4.771, 8.73, 24.928], [9.614, 10.359, 19.338], [8.875, 3.481, 24.504], [10.154, 6.343, 14.956], [0.956, 5.236, 23.401], [7.728, 8.244, 17.646], [0.154, 0.495, 15.089], [6.488, 3.367, 19.277], [0.96, 1.734, 23.4], [-0.161, 6.985, 23.11], [8.765, 5.34, 20.603], [6.21, 1.732, 23.408], [1.202, 1.724, 21.208], [1.289, 3.508, 19.249], [3.475, 9.566, 18.168], [7.367, 6.975, 20.838], [5.095, 3.483, 23.116], [3.747, 1.864, 21.137], [0.959, 8.734, 23.399], [-0.156, -0.017, 23.11], [10.021, 5.233, 24.926], [4.768, 5.233, 24.929], [8.768, 8.312, 20.354], [2.604, 3.571, 20.743], [8.873, 6.982, 24.503], [7.621, -0.024, 22.923], [1.516, 8.85, 21.323], [7.23, 5.248, 16.883], [0.601, 1.798, 17.362], [0.064, 1.653, 19.488], [2.368, 3.484, 22.919], [8.878, -0.02, 24.502], [7.581, 5.234, 24.877], [7.584, 1.734, 24.878], [-0.164, 5.063, 19.383], [2.328, 5.238, 24.872], [8.767, 10.186, 16.862], [4.318, 10.263, 19.893], [6.208, 8.732, 23.406], [2.363, 6.992, 22.917], [-0.158, 3.484, 23.111], [2.331, 1.735, 24.872], [3.62, 6.984, 24.501], [4.771, 1.732, 24.929], [2.139, 7.068, 20.646], [6.494, 1.644, 21.242], [7.581, 8.732, 24.879], [5.166, 4.978, 19.422], [6.441, 6.91, 17.19], [0.271, 8.377, 16.804], [0.297, 4.604, 17.109], [0.894, 3.063, 14.903], [6.302, 9.459, 12.606], [6.893, 0.25, 19.06], [2.274, 0.471, 13.144], [6.348, 6.645, 19.124], [6.713, 9.887, 17.442], [2.684, 9.836, 14.636], [2.443, 9.87, 16.412], [6.539, 0.397, 15.866], [6.28, 4.406, 11.798], [9.011, 0.64, 15.395], [4.148, 8.716, 14.559], [0.28, 6.619, 16.484], [8.644, 2.367, 15.838], [7.304, 3.75, 15.9], [4.009, 0.972, 15.022], [1.266, 3.206, 16.527], [0.568, 7.078, 19.392], [4.776, 0.909, 17.603], [1.852, 0.209, 19.07], [3.566, 5.44, 20.566], [6.633, 1.707, 13.011], [7.437, 3.33, 12.655], [3.992, 3.321, 19.198], [5.281, 8.734, 17.453]]}, "run_times": ["melt and quench of 2 cells with the learned potential PET-MAD, 64 runs (172 atoms): 2,129 to 6,232 s each on 4 vCPUs (AMD EPYC, Intel Xeon).", "r²SCAN relaxation, 128 runs (172 atoms): 163 to 1,168 s each on 16 vCPUs (AMD EPYC, Intel Xeon).", "HSE06 single point, 4 runs (172 atoms): 788 to 1,011 s each on 16 vCPUs (AMD EPYC)."]}